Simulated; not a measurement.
{"formula": "Na10EuSn12", "space_group": "I-43m", "property": "relaxed structure and formation energy", "method": {"name": "r²SCAN", "program": "dft", "known_error": "On alloys and other crystals with few anions or none in our tests, it missed measured formation enthalpies by 0.05 eV per atom and volumes by 1.5% on average. Its competing phases and elements may have used one too. Put on one zero, their energies agreed within 0.13 meV per atom in nine of ten, but about one magnetic run in fifty ended in another state."}, "notes": ["A learned potential took the relaxation's first steps, and DFT finished it. No distortion of lower symmetry was looked for, except any that an order of spins or orbitals brings, so the crystal may be unstable against one.", "The values with spin–orbit coupling rest on a further run, with no atom moved and the spins started along c. All the others leave it out.", "The hull is built from a list of measured and predicted phases of these elements, in the same method. Most of those were relaxed by a learned potential and then loosely by DFT, which in a few left the potential's cell as it was.", "A label such as Na1 counts that element's sites, in the structure's order.", "Our list of phases has no other structure of this formula, so none was compared.", "r²SCAN puts Eu's filled 4f levels too high, which narrows the gap of a compound of divalent Eu or closes it, and its volume can be 5% too small.", "Its gap is called direct or indirect in the zone of the magnetic cell, which is twice as large as the crystal's primitive cell and folds its bands.", "With spin–orbit coupling a gap in r²SCAN is usually too narrow, so it needn't be nearer the real one than the gap without.", "r²SCAN can choose the wrong magnetic order, or give one to a crystal that really has none."], "caution": "Some of these results are doubtful; see the notes after them.", "structure": {"cell": {"a": 11.233}, "sites": [["Na", "8c", 0.1942, 0.1942, 0.1942], ["Na", "12d", 0.25, 0.5, 0], ["Eu", "2a", 0, 0, 0], ["Sn", "24g", 0.0912, 0.0912, 0.7211]], "relaxed_in": "r²SCAN", "before_relaxation": {"source": "a measured one from the Crystallography Open Database", "space_group": "I-43m", "cell": {"a": 11.219}, "sites": [["Na", "8c", 0.1953, 0.1953, 0.1953], ["Na", "12d", 0.25, 0.5, 0], ["Eu", "2a", 0, 0, 0], ["Sn", "24g", 0.091, 0.091, 0.7217]]}}, "values": {"formation_energy_eV_per_atom": -0.339, "energy_above_hull_meV_per_atom": 0, "cohesive_energy_eV_per_atom": 2.6, "band_gap_eV": 0.61, "gap_is_direct": false, "least_direct_gap_eV": 0.63, "density_g_per_cm3": 4.23, "volume_Å3_per_atom": 30.81, "magnetic_order": "antiferromagnetic", "kind_of_order_is_decided_in_this_method": true, "net_moment_μB_per_formula_unit": 0.0, "formation_energy_with_spin_orbit_eV_per_atom": -0.341, "band_gap_with_spin_orbit_eV": 0.38, "dimensions_of_bonding": 3, "is_polar": false, "nearest_neighbours_Å": {"Sn–Sn": 2.9, "Na–Sn": 3.22, "Eu–Sn": 3.45}, "neighbours": {"Na1": "9 Sn (3 at 3.42 and 6 at 3.54 Å), 1 Eu at 3.78 Å and 6 Na at 4.12 Å", "Na2": "4 Sn at 3.22 Å and 8 Na (4 at 3.97 and 4 at 4.12 Å)", "Eu": "12 Sn at 3.45 Å and 4 Na at 3.78 Å", "Sn": "3 Sn (1 at 2.90 and 2 at 2.98 Å), 5 Na (2 at 3.22, 1 at 3.42 and 2 at 3.54 Å) and 1 Eu at 3.45 Å"}, "lowest_mixture_of_other_formulas": [{"formula": "NaSn", "space_group": "I4_1/acd", "share_of_atoms": 0.522, "formation_energy_eV_per_atom": -0.263, "structure_is_from": "the Materials Project"}, {"formula": "Na4EuSn6", "space_group": "P6_3/mmc", "share_of_atoms": 0.478, "formation_energy_eV_per_atom": -0.364, "structure_is_by_analogy": true}], "energy_above_that_mixture_meV_per_atom": -27}, "measured": ["Measured at an unlisted temperature: a = 11.219 Å (Todorov and Sevov, Inorganic Chemistry 45, 4478, 2006; COD 4343932). The relaxed volume is 0.4% larger. In the measured cell, the relaxed fractional coordinates put every atom within 0.03 Å of its measured place.", "Measured: volume 30.70 Å³/atom (diffraction)."], "notes_on_the_results": {"notes": ["The formation energy is relative to bcc Na, distorted bcc Eu (antiferromagnetic in r²SCAN) and grey Sn.", "The relaxed crystal is itself among the listed phases, one from the Materials Project, and the Materials Project or the COD lists a sample in its space group.", "The spins lie 9.7 Å or more apart and hardly couple, so they would be paramagnetic at all but the lowest temperatures.", "Its band edges weren't searched for again with spin–orbit coupling, so its gap with that may be too wide.", "At its size, the gap in r²SCAN is typically 20 to 40% too narrow, by our tests, and can be under half the real one."]}, "run_times": {"relaxation_and_ground_state": ["The learned potential PET-OMat, first guess at the structure, which DFT may not use (23 atoms): 8 s on 4 vCPUs (AMD EPYC).", "r²SCAN single point, 3 runs (23 atoms, spin-polarised): from 30 s (3×3×3 k-mesh, light settings) to 40 s (3×3×3 k-mesh) on 4 vCPUs (AMD EPYC), summing to 1.8 min.", "r²SCAN single point, 4 runs (spin-polarised): from 22 s (23 atoms, 4×4×4 k-mesh) to 33 s (46 atoms, 16 k-points, light settings) on 16 vCPUs (AMD EPYC), summing to 1.8 min.", "r²SCAN relaxation (23 atoms, 3×3×3 k-mesh, spin-polarised, 5 steps): 21 s on 16 vCPUs (AMD EPYC).", "r²SCAN single point with band energies, 3 runs (46 atoms, spin-polarised): from 44 s (3×3×3 k-mesh, bands at 8 k-points) to 3.7 min (32 k-points, bands at 38 k-points) on 16 vCPUs (AMD EPYC), summing to 7.0 min.", "r²SCAN+SOC single point with band energies (46 atoms, 3×3×3 k-mesh, bands at 8 k-points): 30 min on 16 vCPUs (AMD EPYC).", "Together these used 11 vCPU-hours."]}}